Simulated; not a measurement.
{"formula": "La3YV4O16", "space_group": "C222", "property": "piezoelectric response", "method": {"name": "r²SCAN, from the Berry phases and stresses of strained cells, the Born charges and the vibrations at Γ, at 0 K", "program": "dft", "known_error": "In our tests of r²SCAN on three crystals like wurtzite, d₃₃ was 2 to 20% from the measured one, and a soft crystal's coefficients, or those whose electrons' and atoms' parts largely cancel, can be much further off."}, "notes": ["The coefficients are the independent ones of one domain, in Voigt's notation, with x along a and y in the plane of a and b. e is for a held strain, and d for a free crystal. Both change sign in the inverted crystal.", "The remaining notes are on the crystal's structure and ground state.", "In our tests on thirteen oxides of pentavalent V, the gap in r²SCAN was from 13% narrower than the measured one to 30% wider, and more often wider."], "caution": "Some of these results are doubtful; see the notes after them.", "values": {"largest_longitudinal_e_C_per_m2": 0.01, "largest_longitudinal_d_pC_per_N": 0.3, "largest_shear_d_pC_per_N": 1.1, "size_of_hydrostatic_d_pC_per_N": 0.0, "largest_longitudinal_g_mV_m_per_N": 2.6, "largest_thickness_coupling_k2_percent": 0.0, "largest_shear_thickness_coupling_k2_percent": 0.0, "largest_clamped_film_e31f_C_per_m2": 0.06, "largest_harvesting_figure_GPa": 0.04, "e_C_per_m2": {"e14": -0.06, "e25": 0.04, "e36": 0.04}, "d_pC_per_N": {"d14": -0.7, "d25": 1.1, "d36": 1.0}, "elastic_constants_GPa": {"C11": 297, "C12": 79.2, "C13": 80.7, "C22": 130, "C23": 116, "C33": 135, "C44": 84.6, "C55": 39.2, "C66": 39.0}}, "structure": {"cell": {"a": 6.484, "b": 10.388, "c": 10.491}, "sites": [["La", "2a", 0, 0, 0], ["La", "4k", 0.25, 0.25, 0.2551], ["Y", "2c", 0.5, 0, 0.5], ["V", "2b", 0, 0.5, 0], ["V", "2d", 0, 0, 0.5], ["V", "4k", 0.25, 0.25, 0.7393], ["O", "8l", 0.085, 0.1609, 0.8305], ["O", "8l", 0.0845, 0.3429, 0.6507], ["O", "8l", 0.1677, 0.4101, 0.0885], ["O", "8l", 0.1732, 0.0874, 0.4128]], "relaxed_in": "r²SCAN", "starting_structure": "a guess, made by putting other elements into another crystal's structure, and relaxing or resizing it with learned potentials"}, "ground_state": {"method": "r²SCAN", "program": "dft", "energy_above_hull_meV_per_atom": 8, "magnetic_order": "none"}, "notes_on_the_results": {"notes": ["The longitudinal e is largest in size along (x, y, z) = (0.58, 0.58, 0.58), at +0.01 C/m². Of that, 0.00 comes from the electrons with the atoms held, and +0.01 from the atoms' shifts.", "A plate's most nearly longitudinal thickness vibration has a coupling k² of under 0.1%, however the plate is cut. A shear thickness vibration's k² is under 0.1% in any cut.", "In a film that its substrate holds in the plane, the transverse coefficient e₃₁,f, which is the charge on its faces for a stretch in the plane, is up to 0.06 C/m² in size, with the film's normal along a. With that normal, e₃₁,f is −0.06 C/m² for a stretch along (x, y, z) = (0.00, 0.71, 0.71), against +0.06 for one across that. Of the −0.06, −0.02 comes from the electrons with the atoms held, and −0.04 from the atoms' shifts. The harvesting figure e₃₁,f²/ε is under 0.1 GPa.", "In size, the largest longitudinal d is 0.3 pC/N, along (x, y, z) = (0.58, 0.58, 0.58). The largest voltage coefficient g of a plate with electrodes on its faces, which is d over the free crystal's permittivity, both along its normal, is 2.6 mV m/N, along (x, y, z) = (0.52, 0.60, 0.60). The largest shear coefficient of any cut is 1.1 pC/N in size, with the field along b, and the shear in the plane normal to the field. The crystal isn't polar, so an equal pressure on all sides gives no polarisation.", "No total e here reaches 0.1 C/m², and two programs' values can differ by 0.02 C/m², so e and the figures that follow from it are rough."]}, "run_times": {"this_property": ["r²SCAN DFPT Γ-point phonons, permittivity and Born charges with their ground state (24 atoms, 32 k-points, further k-points of its own for the field's response): 90 s on 16 vCPUs (Intel Xeon).", "r²SCAN single point with Berry-phase polarisation, 7 runs (24 atoms, 48 k-points): 35 to 46 s each on 4 vCPUs (Intel Xeon), summing to 4.9 min.", "Together these used 44 vCPU-minutes."]}}